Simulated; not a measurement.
{"formula": "Ni8Pt2Sn", "space_group": "C2/m", "property": "magnetic ground state among collinear orders", "method": {"name": "r²SCAN", "program": "dft", "known_error": "On metals of V to Ni other than oxides and halides in our tests, it told rightly whether a magnet has a net moment or is an antiferromagnet in 82 of 96, made strong magnets' net moments 14% too large on average, and gave moments to 13 of 22 that have no magnetic order. Its competing phases and elements may have used any of our builds. Put on one zero, their energies agreed within 0.13 meV per atom in nine of ten, but about one magnetic run in fifty ended in another state."}, "notes": ["The moments are spins alone, and a site's is that within a sphere whose radius is about 0.4 of its atom's shortest bond.", "A label such as Ni1 counts that element's sites, in the structure's order.", "The values with spin–orbit coupling rest on a further run, with no atom moved and the spins started along c. All the others leave it out.", "Moments that are too large can reverse the polarisation's sign, as they do in iron.", "In our tests r²SCAN made most magnetic metals' net moments too large, a few by over half. A weak moment can be several times too large, and even a large one may not be real."], "caution": "Some of these results are doubtful; see the notes after them.", "structure": {"cell": {"a": 13.128, "b": 3.676, "c": 5.795, "beta": 105.76}, "sites": [["Ni", "4i", 0.0886, 0, 0.4605], ["Ni", "4i", 0.1828, 0, 0.9115], ["Ni", "4i", 0.3623, 0, 0.8171], ["Ni", "4i", 0.4563, 0, 0.2826], ["Pt", "4i", 0.277, 0, 0.3561], ["Sn", "2a", 0, 0, 0]], "relaxed_in": "r²SCAN", "starting_structure": "a calculated one from the Alexandria database"}, "values": {"magnetic_order": "ferromagnetic", "kind_of_order_is_decided_in_this_method": true, "net_moment_μB_per_formula_unit": 4.88, "magnetisation_T": 0.42, "site_moments_μB": {"Ni1": 0.68, "Ni2": 0.68, "Ni3": 0.45, "Ni4": 0.59, "Pt": 0.29}, "spin_polarisation_at_fermi_level_percent": -65, "with_spin_orbit": {"sizes_of_spin_moments_μB": {"Ni": {"from": 0.46, "to": 0.68}, "Pt": 0.29}, "net_spin_moment_μB_per_formula_unit": 4.94}, "without_it_on_the_same_k_points": {"sizes_of_spin_moments_μB": {"Ni": {"from": 0.5, "to": 0.72}, "Pt": 0.31}, "net_spin_moment_μB_per_formula_unit": 5.21}, "list_of_orders": [{"order": "parallel spins", "energy_meV_per_magnetic_atom": 0}, {"order": "spins opposed in none of the Ni4–Ni4 pairs at 2.47 Å, 1/3 of the Ni2–Pt pairs at 2.55 Å, none of the Ni2–Ni3 pairs at 2.56 Å, none of the Ni1–Ni2 pairs at 2.57 Å and none of the Ni1–Pt pairs at 2.70 Å (0.2 to 0.7 μB on Ni)", "energy_meV_per_magnetic_atom": 19.4}, {"order": "spins opposed in none of the Ni4–Ni4 pairs at 2.47 Å, all of the Ni2–Ni3 pairs at 2.56 Å and none of the Ni1–Ni2 pairs at 2.57 Å (0.1 μB on Pt)", "energy_meV_per_magnetic_atom": 19.4}, {"order": "spins opposed in all of the Ni4–Ni4 pairs at 2.47 Å, none of the Ni2–Pt pairs at 2.55 Å, none of the Ni2–Ni3 pairs at 2.56 Å, none of the Ni1–Ni2 pairs at 2.57 Å and none of the Ni1–Pt pairs at 2.70 Å", "energy_meV_per_magnetic_atom": 24}]}, "ground_state": {"method": "r²SCAN", "program": "dft", "energy_above_hull_meV_per_atom": 70}, "notes_on_the_results": {"notes": ["By their coarse meshes of k-points, the list's energies can be several meV off.", "The polarisation is averaged over about 0.1 eV, and is negative since it favours the minority spin.", "This is the lowest state found from 48 collinear starts. The list's distances and energies, per Ni, are from rougher runs with fewer k-points, on the structure relaxed from parallel spins. With the two compared states relaxed and with the full k-points, the best other state (spins opposed in none of the Ni4–Ni4 pairs at 2.47 Å, all of Ni2–Ni3 at 2.56 Å and none of Ni1–Ni2 at 2.57 Å) lies 18.6 meV per Ni higher. The list leaves out further states, from +19.8 up."]}}